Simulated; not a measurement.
{"formula": "C20H15N2OP", "space_group": "P-1", "property": "electric field gradients and quadrupole couplings", "method": {"name": "r²SCAN+rVV10", "program": "dft", "known_error": "In our tests on 74 crystals, 83 quadrupole couplings of various elements lay typically 10% from the measured ones, and within 25% four times in five, though small ones can be far off."}, "notes": ["The gradients are for atoms at rest. Vzz is the tensor's principal value of largest size. A coupling is the size of eQVzz/h, for the isotope's tabulated quadrupole moment Q (Stone, IAEA, INDC(NDS)-0833, 2021). A site's number counts its element's sites in the structure's order.", "Our tests had no ²H, and no ¹⁴N in a molecule. Where water or a CH₃, NH₃ or NH₄ group turns, a measured coupling is an average, and can be far smaller.", "The remaining notes are on the crystal's structure and ground state.", "In a crystal of molecules, the gap in r²SCAN+rVV10 was typically 35 to 45% narrower than by G₀W₀ in our tests."], "caution": "Some of these results are doubtful; see the notes after them.", "values": {"sites": {"C1": {"Vzz_1e21_V_per_m2": 3.03, "asymmetry": 0.31}, "C2": {"Vzz_1e21_V_per_m2": 3.48, "asymmetry": 0.15}, "C3": {"Vzz_1e21_V_per_m2": 2.14, "asymmetry": 0.49}, "C4": {"Vzz_1e21_V_per_m2": 2.54, "asymmetry": 0.86}, "C5": {"Vzz_1e21_V_per_m2": 2.47, "asymmetry": 0.32}, "C6": {"Vzz_1e21_V_per_m2": 3.23, "asymmetry": 0.1}, "C7": {"Vzz_1e21_V_per_m2": 3.61, "asymmetry": 0.13}, "C8": {"Vzz_1e21_V_per_m2": 2.16, "asymmetry": 0.42}, "C9": {"Vzz_1e21_V_per_m2": 3.45, "asymmetry": 0.19}, "C10": {"Vzz_1e21_V_per_m2": 3.04, "asymmetry": 0.14}, "C11": {"Vzz_1e21_V_per_m2": 2.63, "asymmetry": 0.77}, "C12": {"Vzz_1e21_V_per_m2": 3.12, "asymmetry": 0.44}, "C13": {"Vzz_1e21_V_per_m2": 2.81, "asymmetry": 0.36}, "C14": {"Vzz_1e21_V_per_m2": 3.21, "asymmetry": 0.11}, "C15": {"Vzz_1e21_V_per_m2": 3.16, "asymmetry": 0.05}, "C16": {"Vzz_1e21_V_per_m2": 3.02, "asymmetry": 0.11}, "C17": {"Vzz_1e21_V_per_m2": 2.98, "asymmetry": 0.16}, "C18": {"Vzz_1e21_V_per_m2": 3.64, "asymmetry": 0.08}, "C19": {"Vzz_1e21_V_per_m2": 2.97, "asymmetry": 0.16}, "C20": {"Vzz_1e21_V_per_m2": 3.7, "asymmetry": 0.08}, "H1": {"Vzz_1e21_V_per_m2": 2.89, "asymmetry": 0.05, "isotope": "2H", "quadrupole_coupling_size_MHz": 0.199, "highest_NQR_line_MHz": 0.152}, "H2": {"Vzz_1e21_V_per_m2": 2.87, "asymmetry": 0.03, "isotope": "2H", "quadrupole_coupling_size_MHz": 0.198, "highest_NQR_line_MHz": 0.15}, "H3": {"Vzz_1e21_V_per_m2": 2.82, "asymmetry": 0.07, "isotope": "2H", "quadrupole_coupling_size_MHz": 0.195, "highest_NQR_line_MHz": 0.149}, "H4": {"Vzz_1e21_V_per_m2": 2.83, "asymmetry": 0.07, "isotope": "2H", "quadrupole_coupling_size_MHz": 0.196, "highest_NQR_line_MHz": 0.15}, "H5": {"Vzz_1e21_V_per_m2": 2.71, "asymmetry": 0.07, "isotope": "2H", "quadrupole_coupling_size_MHz": 0.187, "highest_NQR_line_MHz": 0.144}, "H6": {"Vzz_1e21_V_per_m2": 2.84, "asymmetry": 0.04, "isotope": "2H", "quadrupole_coupling_size_MHz": 0.196, "highest_NQR_line_MHz": 0.149}, "H7": {"Vzz_1e21_V_per_m2": 2.87, "asymmetry": 0.07, "isotope": "2H", "quadrupole_coupling_size_MHz": 0.199, "highest_NQR_line_MHz": 0.152}, "H8": {"Vzz_1e21_V_per_m2": 2.84, "asymmetry": 0.06, "isotope": "2H", "quadrupole_coupling_size_MHz": 0.196, "highest_NQR_line_MHz": 0.15}, "H9": {"Vzz_1e21_V_per_m2": 2.8, "asymmetry": 0.05, "isotope": "2H", "quadrupole_coupling_size_MHz": 0.193, "highest_NQR_line_MHz": 0.147}, "H10": {"Vzz_1e21_V_per_m2": 2.9, "asymmetry": 0.06, "isotope": "2H", "quadrupole_coupling_size_MHz": 0.2, "highest_NQR_line_MHz": 0.153}, "H11": {"Vzz_1e21_V_per_m2": 2.85, "asymmetry": 0.06, "isotope": "2H", "quadrupole_coupling_size_MHz": 0.197, "highest_NQR_line_MHz": 0.151}, "H12": {"Vzz_1e21_V_per_m2": 2.88, "asymmetry": 0.06, "isotope": "2H", "quadrupole_coupling_size_MHz": 0.199, "highest_NQR_line_MHz": 0.152}, "H13": {"Vzz_1e21_V_per_m2": 2.8, "asymmetry": 0.06, "isotope": "2H", "quadrupole_coupling_size_MHz": 0.194, "highest_NQR_line_MHz": 0.148}, "H14": {"Vzz_1e21_V_per_m2": 2.79, "asymmetry": 0.06, "isotope": "2H", "quadrupole_coupling_size_MHz": 0.193, "highest_NQR_line_MHz": 0.148}, "H15": {"Vzz_1e21_V_per_m2": 2.89, "asymmetry": 0.06, "isotope": "2H", "quadrupole_coupling_size_MHz": 0.2, "highest_NQR_line_MHz": 0.153}, "P": {"Vzz_1e21_V_per_m2": -1.54, "asymmetry": 0.9}, "O": {"Vzz_1e21_V_per_m2": 8.28, "asymmetry": 0.07, "isotope": "17O", "quadrupole_coupling_size_MHz": 5.13, "highest_NQR_line_MHz": 1.54}, "N1": {"Vzz_1e21_V_per_m2": -10.3, "asymmetry": 0.45, "Vzz_axis": "at 56° to its shortest bond (to C)", "isotope": "14N", "quadrupole_coupling_size_MHz": 5.11, "highest_NQR_line_MHz": 4.4}, "N2": {"Vzz_1e21_V_per_m2": -10.3, "asymmetry": 0.46, "Vzz_axis": "at 56° to its shortest bond (to C)", "isotope": "14N", "quadrupole_coupling_size_MHz": 5.08, "highest_NQR_line_MHz": 4.4}}}, "structure": {"cell": {"a": 8.242, "b": 10.434, "c": 10.366, "alpha": 111.44, "beta": 103.53, "gamma": 92.09}, "sites": [["C", "2i", 0.0461, 0.2411, 0.1659], ["C", "2i", 0.0745, 0.1803, 0.2646], ["C", "2i", 0.1174, 0.7254, 0.3423], ["C", "2i", 0.1199, 0.1962, 0.0498], ["C", "2i", 0.156, 0.2045, 0.842], ["C", "2i", 0.1872, 0.6111, 0.2662], ["C", "2i", 0.1785, 0.0742, 0.2526], ["C", "2i", 0.2106, 0.4395, 0.7604], ["C", "2i", 0.2212, 0.8402, 0.4539], ["C", "2i", 0.2171, 0.4953, 0.6573], ["C", "2i", 0.224, 0.0877, 0.0365], ["C", "2i", 0.2618, 0.099, 0.8307], ["C", "2i", 0.2518, 0.0282, 0.1407], ["C", "2i", 0.2877, 0.518, 0.9052], ["C", "2i", 0.2995, 0.6282, 0.6992], ["C", "2i", 0.3606, 0.611, 0.3036], ["C", "2i", 0.3698, 0.6513, 0.9466], ["C", "2i", 0.3754, 0.7068, 0.8442], ["C", "2i", 0.3943, 0.8395, 0.4894], ["C", "2i", 0.4642, 0.725, 0.4153], ["H", "2i", 0.035, 0.6788, 0.828], ["H", "2i", 0.0167, 0.2115, 0.3532], ["H", "2i", 0.1068, 0.5228, 0.1783], ["H", "2i", 0.1592, 0.4339, 0.5442], ["H", "2i", 0.1656, 0.9293, 0.5105], ["H", "2i", 0.1987, 0.03, 0.3339], ["H", "2i", 0.2831, 0.4759, 0.9858], ["H", "2i", 0.3043, 0.6709, 0.619], ["H", "2i", 0.3169, 0.0633, 0.7404], ["H", "2i", 0.3306, 0.9457, 0.1282], ["H", "2i", 0.4155, 0.5216, 0.2464], ["H", "2i", 0.4279, 0.7117, 0.0598], ["H", "2i", 0.4344, 0.8122, 0.8771], ["H", "2i", 0.4005, 0.2738, 0.5559], ["H", "2i", 0.4758, 0.9283, 0.5757], ["P", "2i", 0.1049, 0.2648, 0.6951], ["O", "2i", 0.1533, 0.1669, 0.5683], ["N", "2i", 0.0879, 0.2541, 0.9504], ["N", "2i", 0.2963, 0.0418, 0.9259]], "relaxed_in": "r²SCAN+rVV10", "starting_structure": "a measured one from the Crystallography Open Database"}, "ground_state": {"method": "r²SCAN+rVV10", "program": "dft", "energy_above_hull_meV_per_atom": 221, "magnetic_order": "none"}, "notes_on_the_results": {"notes": ["By Löwdin's projections, N1's p orbital along the axis of Vzz holds 1.62 electrons, and the two across it 1.12 each on average; N2's p orbital along the axis of Vzz holds 1.61 electrons, and the two across it 1.11 each on average. These counts move charge from anions to cations, so they compare only between sites with like neighbours, and to about 0.03 electron. In our tests such counts followed large changes of a gradient, but not always those of about 10%.", "Where the asymmetry is near 1, Vzz's sign and axis say little."]}, "run_times": {"this_property": ["r²SCAN+rVV10 single point with electric field gradients (78 atoms, 60 k-points): 48 s on 16 vCPUs (Intel Xeon).", "r²SCAN+rVV10 single point (78 atoms, 60 k-points): 38 s on 16 vCPUs (AMD EPYC).", "Together these used 23 vCPU-minutes."]}}